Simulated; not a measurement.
{"title": "SiHCl(g) + H* → SiH₂Cl*, at a surface Ge atom next to Si on H-covered Si(001)-2×1", "sort": "insertion in a surface bond", "process": "epitaxy on Si from the vapour, or its doping, pretreatment or contamination", "equation": "SiHCl(g) + H* → SiH₂Cl*", "surface": "H-covered Si(001)-2×1: rows of dimers, eight to a cell. Each dangling bond bears H. The site is the two atoms of one dimer (Ge and Si), which each bear H. The step takes place at the first of those two atoms. In the equation, * marks a group on the surface.", "molecules": ["chlorosilylene"], "series": [{"series": "insertion in a surface bond, as the reaction changes (crystal: Si; face: (001)-2×1; cover of the other sites: H; at a surface Ge atom next to Si)", "what_changes": "the reaction", "here": "SiHCl(g) + H* → SiH₂Cl*"}, {"series": "insertion in a surface bond, as the site's atoms change (reaction: SiHCl(g) + H* → SiH₂Cl*; crystal: Si; face: (001)-2×1; cover of the other sites: H)", "what_changes": "the site's atoms", "here": "at a surface Ge atom next to Si"}], "method": {"slab": "The slab has 7 atomic layers, and was built at the bulk's r²SCAN+rVV10 lattice constants. Its lowest two layers are held, as is the underside's ending of H. The top's reconstruction and cover were chosen, and weren't tested against others. For this record DFT relaxed all but the 64 held atoms of the slab's 160 (GeSi₁₁₁H₄₈), in a periodic cell of 15.37 by 15.37 Å at 90° (2.36 nm²) that is 27.5 Å high.", "dft": "Plane-wave PAW DFT in our DFT code, with a cutoff of 510 eV (around which the plane waves fade out), the single k-point (0.25, 0.25), Gaussian smearing of 0.02 eV and a dipole correction. Each gas is one molecule in a box, at the same cutoff. Structures were converged on r²SCAN+rVV10's own forces, to 0.03 eV/Å unless a doubt says otherwise, by our optimiser, in which a learned potential only chooses the next point. Each energy is then a single point with a search for lower electronic states, magnetic ones included. The values in HSE06-D3(BJ), rev-vdW-DF2, RPBE and ωB97M-V are such single points on r²SCAN+rVV10's structures, and not those methods' own minima or saddles. RPBE has no dispersion term, so can put a state that dispersion binds, as it does a large adsorbed molecule, far too high.", "search": "Paths were searched with the potential PET-MAD (PET-MAD-S 1.6, learned from r²SCAN without spin), with D3(BJ) added. From 1 choice of reacting atoms it relaxed 109 poses with the bonds half made, tried to climb from 21 of them to saddles, and drove the bonds from 10 other starts, and found 15 paths, repeats included. 5 of the lowest paths were then tried in DFT. The record gives one that runs downhill from the gas if there is one, and otherwise the lowest, preferring those without side reactions. Each saddle has a negative curvature in DFT, and was followed down on both sides. A lower path, or another reaction altogether, may exist. Any barrier between the gas and the path's start wasn't searched for in DFT.", "clusters": "A value “on a cluster” is the slab's in ωB97M-V, plus the named method's less ωB97M-V's on H11ClGeSi4, which is cut from each structure around the reacting atoms, with H on its 8 cut bonds. A gas is its own cluster. Those runs are our DFT code's, all-electron and scalar-relativistic, with the functionals in x2c-TZVPPall with added diffuse functions, and with no counterpoise correction. CCSD(T) is on restricted Hartree–Fock orbitals, with a frozen core and frozen natural orbitals, in x2c-TZVPPall, and MP2 adds the step to x2c-QZVPPall with diffuse functions, without extrapolating. Whatever the cluster leaves out, such as most of a molecule's binding by dispersion, stays the hybrid's. As a test of the cut, the change from r²SCAN+rVV10 to ωB97M-V in the reaction energy differs by 0.05 eV between cluster and slab, or 2% of that value.", "zero_point_terms": "They are harmonic, from the vibrations of 9 atoms at and around the reacting bonds, with all the others held. Each is for r²SCAN+rVV10's own states, and needn't suit a method whose value is between others.", "warnings": "The optimiser's points go through the program's interface for dynamics, which can warn of a trajectory's energy whenever the search jumps to an unrelated structure. A real change of electronic state at a given structure shows against its single point, and is then listed as a doubt."}, "known_errors": ["This sort of step hasn't been checked against measurements. Where 17 of our saddles' energies from the gas were set against experiments, mostly for small molecules on silicon and metals, r²SCAN+rVV10 was off by 0.38 eV on average (70% of their mean size), and too low in 16. On the same structures the error was 0.30 eV (55%) in rev-vdW-DF2, 0.28 eV (51%) in RPBE.", "In 94 random steps of this kind, a second search with two to four times the tries found a path more than 0.1 eV lower, or one with no barrier, in 6, where barriers averaged 1.0 eV. Six slower ones hadn't ended, and neither search can find a mechanism that wasn't among its routes.", "On our structures, mostly of non-metals, VASP's single points repeated 133 of r²SCAN+rVV10's barriers to 0.008 eV on average (1% of their mean size), and 159 reaction energies to 0.012 eV (1%). A finer k-mesh moved such values by under 0.01 eV on average (under 1%), and by 0.17 eV at most.", "Energies are electronic ones, extrapolated to no smearing, with no zero-point, thermal or entropy terms and no spin–orbit coupling. They hold for this slab and coverage, and the slab's size wasn't varied for this case."], "doubts": ["Some of these results are doubtful; see the notes after them."], "reacting_bonds": {"site_and_mechanism": "the Si atom enters the Ge–H bond", "bonds_to_form": ["Si161–Ge11", "Si161–H159"], "bonds_to_break": ["Ge11–H159"]}, "outcome": "One saddle was found on the path.", "values": [{"quantity": "barrier", "definition": "The energy of the saddle less that of the adsorbed complex. The path itself starts 0.20 eV above the latter, and no barrier between those two was calculated.", "eV": null}, {"quantity": "saddle's energy from the gas", "definition": "The energy of the saddle less that of the reactants apart. It's negative where the saddle lies below the gas's level.", "eV": null}, {"quantity": "reverse barrier", "definition": "The energy of the saddle less that of the path's end.", "eV": null}, {"quantity": "adsorption energy", "definition": "The energy of the adsorbed complex less that of the reactants apart. It's negative where the gas binds, before it reacts. Only places near the reacting sites were searched.", "eV": {"r²SCAN+rVV10": -0.96, "CCSD(T) on a cluster": -0.76, "HSE06-D3(BJ)": -1.08, "rev-vdW-DF2": -0.88, "RPBE": -0.18, "ωB97M-V": -0.77}, "agreement": "The slab's 4 methods with dispersion agree on the sign, and span 0.31 eV, or 32% of r²SCAN+rVV10's value. RPBE, without dispersion, has the same sign as r²SCAN+rVV10.", "zero_point_term_to_add_eV": {"r²SCAN+rVV10": 0.06}}, {"quantity": "reaction energy", "definition": "The energy of the path's end less that of the reactants apart. It's negative where the step releases energy. The product is the minimum in which this path ends, and may not be the lowest.", "eV": {"r²SCAN+rVV10": -2.68, "CCSD(T) on a cluster": -2.52, "HSE06-D3(BJ)": -2.75, "rev-vdW-DF2": -2.4, "RPBE": -1.92, "ωB97M-V": -2.43}, "agreement": "The slab's 4 methods with dispersion agree on the sign, and span 0.35 eV, or 13% of r²SCAN+rVV10's value. RPBE, without dispersion, has the same sign as r²SCAN+rVV10.", "zero_point_term_to_add_eV": {"r²SCAN+rVV10": 0.11}}], "notes": ["No rate is given, since the barrier or the vibrations that were calculated don't support one."], "states": {"about": "All of these are r²SCAN+rVV10's, unless a key names another method. An atom's number is its place in the cell, and a bonded neighbour is any atom within about 1.3 times the sum of the covalent radii, which at a saddle can be a mere contact. Energies count from the surface before the step, with any arriving gas far away. An imaginary wavenumber is from DFT's curvature along a direction that the optimiser's model gave, so its size is a lower limit. Stiff vibrations are the harmonic ones above 1300 cm⁻¹, of the atoms around the reacting bonds alone. Bader's charges are left out where their basins were doubtful, and on a slab with covalent bonds between like atoms, where their signs can mislead. Löwdin's are on another scale, and are too positive by the electrons that their orbitals miss, as their mean shows. A slab's gap and edges are those of the whole thin slab at its k-points, surface states and underside included, so they aren't the material's own. Those points omit Γ, so they can overstate even the slab's gap, and serve only to compare states. Where a molecule has no bound empty level, its LUMO is a state of its box. The dipole is the whole cell's, and is positive where its positive end is on top.", "in_order": [{"state": "the surface before the step", "is": "a minimum", "lengths_Å": {"Ge11–H159": 1.54}, "stiff_vibrations_per_cm": [2064, 2160], "bonded_neighbours_Å": {"Ge11": "H159 1.54, Si23 2.39, Si27 2.39, Si12 2.45", "H159": "Ge11 1.54"}, "loewdin_charges_e": {"Ge11": 0.03, "H159": -0.01, "mean of all atoms": 0.04}, "gap_eV": {"r²SCAN+rVV10": 1.98, "HSE06-D3(BJ)": 2.44}, "band_edges_from_the_vacuum_eV": {"r²SCAN+rVV10": {"highest_filled": -5.37, "lowest_empty": -3.39}, "HSE06-D3(BJ)": {"highest_filled": -5.62, "lowest_empty": -3.18}}, "dipole_e_Å": 0.21}, {"state": "the arriving gas", "is": "a molecule of SiHCl", "stiff_vibrations_per_cm": [2000], "bonded_neighbours_Å": {"Si161": "H163 1.53, Cl162 2.08"}, "loewdin_charges_e": {"Si161": 0.46, "mean of all atoms": 0.06}, "homo_lumo_gap_eV": {"r²SCAN+rVV10": 2.43, "HSE06-D3(BJ)": 3.25}}, {"state": "the adsorbed complex", "is": "a minimum off the path, the lowest that was found with the gas whole, which may lie at another site", "energy_eV": -0.96, "lengths_Å": {"Si161–H159": 1.68, "Si161–Ge11": 3.0}, "stiff_vibrations_per_cm": [1397, 1986, 2165], "bonded_neighbours_Å": {"Ge11": "H159 1.71, Si23 2.38, Si27 2.38, Si12 2.45", "H159": "Si161 1.68, Ge11 1.71", "Si161": "H163 1.53, H159 1.68, Cl162 2.13"}, "loewdin_charges_e": {"Ge11": 0.12, "H159": -0.04, "Si161": 0.35, "mean of all atoms": 0.04}, "gap_eV": {"r²SCAN+rVV10": 1.95, "HSE06-D3(BJ)": 2.41}, "dipole_e_Å": -0.01}, {"state": "the path's start", "is": "a minimum", "energy_eV": -0.77, "lengths_Å": {"Si161–Ge11": 2.67, "Si161–H159": 1.78, "Ge11–H159": 1.65}}, {"state": "the saddle", "is": "a saddle", "energy_eV": -0.7, "lengths_Å": {"Si161–Ge11": 2.47, "Si161–H159": 1.66, "Ge11–H159": 1.86}, "angles_deg": {"H159–Ge11–Si161": 42, "Ge11–H159–Si161": 89}, "imaginary_wavenumber_per_cm": 359, "stiff_vibrations_per_cm": [1494, 2117, 2169], "bonded_neighbours_Å": {"Ge11": "H159 1.86, Si27 2.40, Si23 2.42, Si12 2.45, Si161 2.47", "H159": "Si161 1.66, Ge11 1.86", "Si161": "H163 1.50, H159 1.66, Cl162 2.11, Ge11 2.47"}, "loewdin_charges_e": {"Ge11": 0.07, "H159": 0.01, "Si161": 0.32, "mean of all atoms": 0.04}, "gap_eV": {"r²SCAN+rVV10": 1.77, "HSE06-D3(BJ)": 2.22}, "dipole_e_Å": 0.03}, {"state": "the path's end", "is": "a minimum", "energy_eV": -2.68, "lengths_Å": {"Si161–Ge11": 2.38, "Si161–H159": 1.48, "Ge11–H159": 3.2}, "stiff_vibrations_per_cm": [2157, 2205, 2226], "bonded_neighbours_Å": {"Ge11": "Si161 2.38, Si27 2.40, Si23 2.40, Si12 2.45", "H159": "Si161 1.48", "Si161": "H163 1.48, H159 1.48, Cl162 2.07, Ge11 2.38"}, "loewdin_charges_e": {"Ge11": -0.13, "H159": -0.08, "Si161": 0.66, "mean of all atoms": 0.04}, "gap_eV": {"r²SCAN+rVV10": 1.98, "HSE06-D3(BJ)": 2.44}, "dipole_e_Å": 0.18}]}, "structures": {"about": "Positions in Å of the reacting groups and the atoms that hold them, with the vacuum along +z. The slab is periodic in its plane, so two bonded atoms may be printed a cell apart. The minima and saddles are r²SCAN+rVV10's.", "the path's start": "Ge11 8.46 7.69 14.95; Si12 10.90 7.68 14.99; Si23 7.79 5.72 13.74; Si27 7.77 9.67 13.78; H159 7.79 7.32 16.41; Si161 8.09 8.80 17.35; Cl162 6.03 9.34 17.21; H163 7.94 7.63 18.32", "the saddle": "Ge11 8.46 7.72 14.98; Si12 10.91 7.67 14.99; Si23 7.79 5.74 13.76; Si27 7.78 9.68 13.75; H159 7.50 7.13 16.45; Si161 7.92 8.53 17.24; Cl162 5.95 9.29 17.24; H163 7.96 7.56 18.38", "the path's end": "Ge11 8.39 7.69 15.02; Si12 10.84 7.69 15.00; Si23 7.79 5.75 13.75; Si27 7.79 9.64 13.77; H159 6.44 6.41 17.22; Si161 7.31 7.61 17.13; Cl162 6.07 9.26 17.32; H163 8.24 7.63 18.28"}, "notes_on_the_results": {"doubts": ["Another proposed path, which might be lower, came to nothing in DFT. A fragment took another site first."]}, "run_times": ["relaxations with the learned potential PET-MAD and D3(BJ) (160 atoms): 20 s on 8 vCPUs (Intel Xeon).", "search for the step's paths with the learned potential PET-MAD and D3(BJ) (163 atoms): 4,090 s on 16 vCPUs (AMD EPYC).", "r²SCAN+rVV10 relaxation in our DFT code, with the learned potential PET-MAD choosing the steps, 4 runs (160 to 163 atoms): 52 to 172 s each on 16 vCPUs (AMD EPYC, Intel Xeon).", "r²SCAN+rVV10 single point in our DFT code, with a search for lower electronic states, 7 runs (160 to 163 atoms): 114 to 354 s each on 16 vCPUs (AMD EPYC, Intel Xeon).", "r²SCAN+rVV10 relaxation of a molecule in our DFT code, with the learned potential PET-MAD choosing the steps (3 atoms): 22 s on 8 vCPUs (Intel Xeon).", "r²SCAN+rVV10 single point of a molecule in our DFT code, with a search for lower electronic states (3 atoms): 26 s on 8 vCPUs (AMD EPYC).", "r²SCAN+rVV10 search for saddles and their ends in our DFT code, with the learned potential PET-MAD choosing the steps (163 atoms): 2,874 s on 16 vCPUs (AMD EPYC).", "rev-vdW-DF2 single point of a molecule in our DFT code, with a search for lower electronic states (3 atoms): 26 s on 8 vCPUs (AMD EPYC).", "RPBE single point of a molecule in our DFT code, with a search for lower electronic states (3 atoms): 14 s on 8 vCPUs (AMD EPYC).", "HSE06-D3(BJ) single point of a molecule in our DFT code, with a search for lower electronic states (3 atoms): 21 s on 8 vCPUs (AMD EPYC).", "ωB97M-V single point of a molecule in our DFT code, with a search for lower electronic states (3 atoms): 48 s on 8 vCPUs (AMD EPYC).", "rev-vdW-DF2 single point in our DFT code, with a search for lower electronic states (160 atoms): 94 s on 16 vCPUs (AMD EPYC).", "RPBE single point in our DFT code, with a search for lower electronic states (160 atoms): 91 s on 16 vCPUs (AMD EPYC).", "HSE06-D3(BJ) single point in our DFT code, with a search for lower electronic states (160 atoms): 21 s on one H200.", "ωB97M-V single point in our DFT code, with a search for lower electronic states (160 atoms): 73 s on one H200.", "rev-vdW-DF2 single points on 3 structures in our DFT code, with a search for lower electronic states (163 atoms): 292 s on 16 vCPUs (AMD EPYC).", "RPBE single points on 3 structures in our DFT code, with a search for lower electronic states (163 atoms): 274 s on 16 vCPUs (AMD EPYC).", "HSE06-D3(BJ) single points on 3 structures in our DFT code, with a search for lower electronic states (163 atoms): 69 s on one H200.", "ωB97M-V single points on 3 structures in our DFT code, with a search for lower electronic states (163 atoms): 233 s on one H200.", "r²SCAN+rVV10 force constants by finite differences in our DFT code, 4 runs (160 to 163 atoms): 641 to 1,150 s each on 16 vCPUs (AMD EPYC).", "r²SCAN+rVV10 force constants by finite differences in our DFT code (3 atoms): 46 s on 8 vCPUs (AMD EPYC).", "single points of a molecule or a capped cluster in HSE06-D3(BJ), ωB97M-V, r²SCAN+rVV10, in a triple-zeta basis, in our DFT code, 5 runs (3 to 17 atoms): 5 to 14 s each on 8 vCPUs (AMD EPYC, Intel Xeon).", "CCSD(T) of a molecule or a capped cluster in a triple-zeta basis, with MP2 in a quadruple-zeta one, in our DFT code, 2 runs (3 to 14 atoms): 7 to 48 s each on 8 vCPUs (AMD EPYC).", "CCSD(T) of a molecule or a capped cluster in a triple-zeta basis, with MP2 in a quadruple-zeta one, in our DFT code, 3 runs (17 atoms): 70 to 84 s each on 16 vCPUs (AMD EPYC)."]}